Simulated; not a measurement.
{"formula": "CsSbH2Cl8", "space_group": "P-1", "property": "band gap under pressure", "method": {"name": "r²SCAN+rVV10, from cells of slightly less and more volume with the shape and atoms relaxed, at 0 K", "program": "our DFT code", "known_error": "In our tests of r²SCAN on nine mostly stiff crystals without moments, the gap's dE/d ln V was on average 1.0 eV from the measured one and its dE/dP 7 meV per GPa, though a soft crystal's error per GPa can be many times that."}, "notes": ["The slopes leave out spin–orbit coupling, which can change them.", "The remaining notes are on the crystal's structure and ground state.", "The gap of a halide in r²SCAN+rVV10 is typically 25 to 35% too narrow, by our tests."], "caution": "Some of these results are doubtful; see the notes after them.", "values": {"gap_slope_with_pressure_meV_per_GPa": -15.9, "gap_slope_with_log_volume_eV": 0.18, "least_direct_gap_slope_with_log_volume_eV": null, "hydrostatic_bulk_modulus_GPa": 11.3}, "structure": {"cell": {"a": 6.291, "b": 6.366, "c": 8.009, "alpha": 75.46, "beta": 82.4, "gamma": 81.78}, "sites": [["Cs", "1a", 0, 0, 0], ["Sb", "1g", 0, 0.5, 0.5], ["H", "2i", 0.3918, 0.1917, 0.2722], ["Cl", "2i", 0.1089, 0.5453, 0.7629], ["Cl", "2i", 0.2154, 0.1492, 0.5417], ["Cl", "2i", 0.3016, 0.6706, 0.3413], ["Cl", "2i", 0.4527, 0.2182, 0.1073]], "relaxed_in": "r²SCAN+rVV10", "starting_structure": "a calculated one from the Alexandria database"}, "ground_state": {"method": "r²SCAN+rVV10", "program": "our DFT code", "energy_above_hull_meV_per_atom": 10, "band_gap_eV": 2.47, "band_gap_with_spin_orbit_eV": 2.47, "magnetic_order": "none"}, "repeats": [{"of": "a calculation under pressure", "report": ["Where the record gives no value, any figure that this repeat has for it isn't a value either.", "This is VASP's calculation of the response to pressure, in r²SCAN+rVV10, after the crystal was relaxed again.", "Under pressure: with 2% less and more volume (steps of 0.02 in ln V), and the shape and atoms relaxed, the pressure changes by +0.24 and −0.22 GPa, which is a bulk modulus of 11.5 GPa.", "The r²SCAN+rVV10 gap changes by −3 meV when squeezed and by +4 meV when stretched, so dE/d ln V is 0.17 eV and dE/dP is −15.0 meV per GPa.", "The least direct gap changes by −24 meV when squeezed and by +9 meV when stretched. Those make no single slope. The squeezed side alone gives a dE/d ln V of 1.18 eV and the stretched side 0.45, and neither counts as a result.", "To allow for noise, this repeat takes a kink 1.5 times as large as a first run would. It may leave a strained cell's shape less fully relaxed, and doesn't refine its search for the band edges."], "run_times": {"this_calculation": ["The learned potential PET-OMat, finite-difference Hessian to precondition DFT's relaxation, 6 runs (12 atoms): 7 to 11 s each on 4 vCPUs, summing to 51 s."]}}], "notes_on_the_results": {"notes": ["With 2% less and more volume (steps of 0.02 in ln V), and the shape and atoms relaxed, the pressure changes by +0.24 and −0.21 GPa, which is a bulk modulus of 11.3 GPa. Each 1% of volume changes a by 0.40%, b by 0.38% and c by 0.20%, and the angles too.", "The r²SCAN+rVV10 gap changes by −3 meV when squeezed and by +4 meV when stretched, so dE/d ln V is 0.18 eV and dE/dP is −15.9 meV per GPa.", "The least direct gap changes by −23 meV when squeezed and by +9 meV when stretched. Those make no single slope. The squeezed side alone gives a dE/d ln V of 1.13 eV and the stretched side 0.46, and neither counts as a result.", "A slope of under 1 eV in the volume is within the method's error, so even its sign is unsure."]}, "run_times": {"this_property": ["Our DFT code, r²SCAN+rVV10 relaxation in a fixed cell, 11 runs (12 atoms, 144 k-points): from 13 s (1 step) to 97 s (5 steps) on 16 vCPUs (Intel Xeon), summing to 5.9 min.", "Our DFT code, r²SCAN+rVV10 single point with band energies, 3 runs (12 atoms, bands at 84 k-points): from 8 s to 12 s (both of those: 45 k-points) on 16 vCPUs (Intel Xeon), summing to 30 s.", "Together these used 1.7 vCPU-hours."]}}